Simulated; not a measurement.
{"formula": "V2Ru5As", "space_group": "Pbam", "property": "electric field gradients and quadrupole couplings", "method": {"name": "r²SCAN", "program": "dft", "known_error": "In our tests on 74 crystals, 83 quadrupole couplings of various elements lay typically 10% from the measured ones, and within 25% four times in five, though small ones can be far off."}, "notes": ["The gradients are for atoms at rest. Vzz is the tensor's principal value of largest size. A coupling is the size of eQVzz/h, for the isotope's tabulated quadrupole moment Q (Stone, IAEA, INDC(NDS)-0833, 2021). A site's number counts its element's sites in the structure's order."], "caution": "Some of these results are doubtful; see the notes after them.", "structure": {"cell": {"a": 5.276, "b": 10.19, "c": 4.002}, "sites": [["V", "4g", 0.1481, 0.1444, 0], ["Ru", "2b", 0, 0, 0.5], ["Ru", "4g", 0.178, 0.3916, 0], ["Ru", "4h", 0.1046, 0.7416, 0.5], ["As", "2d", 0, 0.5, 0.5]], "relaxed_in": "r²SCAN", "starting_structure": "a guess, made by putting other elements into another crystal's structure, and relaxing or resizing it with learned potentials"}, "values": {"sites": {"V": {"Vzz_1e21_V_per_m2": -2.5, "asymmetry": 0.42, "isotope": "51V", "quadrupole_coupling_size_MHz": 3.14, "highest_NQR_line_MHz": 0.66}, "Ru1": {"Vzz_1e21_V_per_m2": 7.91, "asymmetry": 0.36, "isotope": "101Ru", "quadrupole_coupling_size_MHz": 88.0, "highest_NQR_line_MHz": 25.8}, "Ru2": {"Vzz_1e21_V_per_m2": -1.29, "asymmetry": 0.74, "isotope": "101Ru", "quadrupole_coupling_size_MHz": 14.4, "highest_NQR_line_MHz": 3.96}, "Ru3": {"Vzz_1e21_V_per_m2": 4.49, "asymmetry": 0.21, "isotope": "101Ru", "quadrupole_coupling_size_MHz": 50.0, "highest_NQR_line_MHz": 14.9}, "As": {"Vzz_1e21_V_per_m2": 8.87, "asymmetry": 0.48, "Vzz_axis": "at 79° to its shortest bond (to Ru)", "isotope": "75As", "quadrupole_coupling_size_MHz": 66.7, "highest_NQR_line_MHz": 34.6}}}, "ground_state": {"method": "r²SCAN", "program": "dft", "energy_above_hull_meV_per_atom": 0, "magnetic_order": "none"}, "notes_on_the_results": {"notes": ["By Löwdin's projections, As's p orbital along the axis of Vzz holds 1.14 electrons, and the two across it 1.20 each on average. These counts move charge from anions to cations, so they compare only between sites with like neighbours, and to about 0.03 electron. In our tests an imbalance of under 0.2 electron followed the gradient poorly.", "At V, Ru1, Ru2 and Ru3, a coarser mesh of k-points may change the gradient by up to a quarter, or by 0.04 × 10²¹ V/m² where it is small."]}, "run_times": {"this_property": ["r²SCAN single point with electric field gradients, 2 runs (16 atoms): 18 s (440 k-points) and 28 s (864 k-points) on 16 vCPUs (AMD EPYC).", "r²SCAN single point (16 atoms, 440 k-points): 22 s on 16 vCPUs (AMD EPYC).", "Together these used 18 vCPU-minutes."]}}